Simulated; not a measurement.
{"formula": "ErSi2", "space_group": "P6/mmm", "property": "relaxed structure and ground state", "method": {"name": "RPBE", "program": "our DFT code", "in_general": "The crystal is relaxed with density functional theory in our DFT code, a plane-wave PAW code, using RPBE, a GGA functional, with spin. DFT starts from a learned potential's guess (PET-MAD or PET-OMat) where that lies near the starting structure, and from the starting structure too where the guess goes far. A few collinear magnetic orders are tried wherever a moment survives, and the relaxation keeps the starting symmetry unless such an order lowers it. All this is at 0 K, for perfectly ordered crystals, without zero-point energy, spin–orbit coupling, a Hubbard U or long-range dispersion forces.", "caveats": ["Holding 4f in the core can leave false steps in formation energy against La and Lu, which keep it in the valence. We haven't measured them in RPBE. A frozen 4f shell overstates the lanthanides' contraction. In our r²SCAN tests against measured cells, insulators' volumes were typically 2% too large with Pr or Nd and 1 to 2% too small with Dy to Tm, against 0.5% too large with Y, La or Lu.", "The real crystal lacks some of its Si. This is the ideal structure, with none missing.", "Our PAW files hold the 4f electrons of Er in the core, as those of a trivalent ion, so its 4f moments and levels are left out unless a method treats that shell by name."]}, "notes": ["Er is calculated as trivalent, with its 4f electrons held in the core, so their moment and levels are left out. Its PAW file is pslibrary's, regenerated by Quantum ESPRESSO 7.5's atomic code with an added f projector that was set by agreement with VASP.", "Holding 4f in the core can leave false steps in formation energy against La and Lu, which keep it in the valence. We haven't measured them in RPBE. A frozen 4f shell overstates the lanthanides' contraction. In our r²SCAN tests against measured cells, insulators' volumes were typically 2% too large with Pr or Nd and 1 to 2% too small with Dy to Tm, against 0.5% too large with Y, La or Lu."], "values": {"volume_Å3_per_atom": 19.23, "density_g_per_cm3": 6.43, "formation_energy_eV_per_atom": -0.449, "band_gap_eV": 0.0, "magnetic_order_without_4f_moments": "none"}, "structure": {"cell": {"a": 4.125, "c": 3.916}, "sites": [["Er", "1a", 0, 0, 0], ["Si", "2d", "1/3", "2/3", 0.5]], "relaxed_in": "RPBE", "starting_structure": "a calculated one from the Materials Project", "before_relaxation": {"space_group": "P6/mmm", "cell": {"a": 4.07, "c": 3.862}, "sites": [["Er", "1a", 0, 0, 0], ["Si", "2d", "1/3", "2/3", 0.5]]}}, "notes_on_the_results": {"notes": ["Relaxed ErSi₂: space group P6/mmm, 3 atoms in the primitive cell, 19.23 Å³ per atom, 6.43 g/cm³", "Neighbours: Er has 12 Si at 3.08 Å. Si has 3 Si at 2.38 Å and 6 Er at 3.08 Å. The shortest Er–Er distance is 3.92 Å.", "Formation energy: −0.449 eV per atom, from hcp Er (space group P6_3/mmc) and Si (space group Fd-3m).", "Magnetism: no moments. No lower state came from starting with parallel or opposed spins. Er's 4f moment is left out, since its 4f electrons are held in the core.", "Band gap (RPBE): none, so it is a metal. The density of states at the Fermi level, averaged over about 0.1 eV, is 0.65 per eV per atom."]}, "run_times": {"this_calculation": ["The learned potential PET-OMat, first guess at the structure, which DFT may not use (3 atoms): 8 s on 4 vCPUs (AMD EPYC).", "Our DFT code, RPBE single point, 11 runs: from 1 s (3 atoms, 10×10×10 k-mesh, light settings) to 13 s (3 atoms, 9×9×9 k-mesh, spin-polarised, light settings) on 4 vCPUs, summing to 61 s.", "Our DFT code, RPBE relaxation, 2 runs (3 atoms): 28 s (810 k-points, 6 steps) and 54 s (4,352 k-points, 5 steps) on 4 vCPUs (Intel Xeon).", "Our DFT code, RPBE single point with band energies (3 atoms, 10×10×10 k-mesh, bands at 288 k-points): 4 s on 4 vCPUs (Intel Xeon).", "Together these used 10 vCPU-minutes."]}}